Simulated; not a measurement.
{"formula": "Ba4PuNb3O12", "space_group": "Im-3m", "property": "magnetic ground state among collinear orders", "method": {"name": "r²SCAN", "program": "dft", "known_error": "On compounds of Ce, Yb and the actinides in our tests, it told rightly whether a magnet has a net moment or is an antiferromagnet in 29 of 41, and gave moments to 30 of 43 that have no magnetic order."}, "notes": ["The moments are spins alone, and a site's is that within a sphere whose radius is about 0.4 of its atom's shortest bond. That holds only a third to three quarters of a 4d or 5d ion's spin.", "The values with spin–orbit coupling rest on a further run, with no atom moved and the spins started along c. All the others leave it out. A small change in an actinide's spin doesn't show that the coupling matters little.", "The polarisation is averaged over about 0.1 eV.", "A partly filled 5f shell has several states in r²SCAN, and a calculation can end in one that is up to 0.1 eV per atom above the lowest, with another gap and another ranking of the magnetic orders.", "The moments on plutonium are the spins alone, without the orbital moment, which opposes the spin and is usually as large or larger. The real moments on plutonium, and their order, may be quite different, or they may vanish. With five 5f electrons plutonium's real moment is about 1 μB at most, and with six it is zero, so a larger spin here doesn't mean a larger real moment.", "Without a U, r²SCAN can turn an insulating oxide or halide with moments into a metal.", "r²SCAN can give a metal moments that are too large, or that the real one lacks, and can choose the wrong order."], "caution": "Some of these results are doubtful; see the notes after them.", "structure": {"cell": {"a": 8.399}, "sites": [["Ba", "8c", 0.25, 0.25, 0.25], ["Pu", "2a", 0, 0, 0], ["Nb", "6b", 0, 0.5, 0.5], ["O", "12d", 0.25, 0, 0.5], ["O", "12e", 0.2661, 0, 0]], "relaxed_in": "r²SCAN", "starting_structure": "a calculated one from the Alexandria database"}, "values": {"magnetic_order": "ferromagnetic", "kind_of_order_is_decided_in_this_method": false, "net_moment_μB_per_formula_unit": 6.89, "magnetisation_T": 0.27, "site_moments_μB": {"Pu": 4.05, "Nb": [0.35, 0.26]}, "spin_polarisation_at_fermi_level_percent": 64, "with_spin_orbit": {"sizes_of_spin_moments_μB": {"Pu": 3.86, "Nb": 0.31}, "net_spin_moment_μB_per_formula_unit": 6.61}, "without_it_on_the_same_k_points": {"sizes_of_spin_moments_μB": {"Pu": 4.05, "Nb": 0.31}, "net_spin_moment_μB_per_formula_unit": 6.82}, "list_of_orders_from_another_structure_or_filling": [{"order": "parallel spins with another filling of the orbitals", "energy_meV_per_magnetic_atom": -12.3}, {"order": "spins opposed in all of the Pu–Pu pairs at 7.26 Å (0.1 μB on Nb)", "energy_meV_per_magnetic_atom": -8.1}, {"order": "parallel spins", "energy_meV_per_magnetic_atom": 0}]}, "ground_state": {"method": "r²SCAN", "program": "dft", "energy_above_hull_meV_per_atom": 43}, "notes_on_the_results": {"notes": ["Opposed spins lay about as low or lower in the rougher runs, and that order may not have been relaxed in the structure by which parallel spins then gained, so the kind of order isn't decided.", "By their coarse meshes of k-points, the list's energies can be several meV off.", "The runs in the list of orders had another structure, spin state or filling of the orbitals than the ground state, so their energies don't measure the coupling of its spins.", "The pairs that O bridges at over 140° are Nb–O–Nb at 4.20 Å (180°); and Nb–O–Pu at 4.20 Å (180°).", "This is the lowest state found from eight collinear starts. The list's distances and energies, per Pu or Nb atom, are from rougher runs with fewer k-points, on the structure to which parallel spins first relaxed. With the two compared states relaxed and with the full k-points, the best other state lies 11.1 meV per Pu or Nb atom higher. The list leaves out further states, from +22 up.", "Parallel spins gain 27 meV per Pu or Nb atom by a distortion that changes the crystal's symmetry, to which an opposed order led, and the comparison allows for that. Much of that gain may come from another filling of the f orbitals, and not from the atoms' moves.", "A distortion to a lower symmetry strains the crystal by up to 0.7% and shifts atoms by up to 0.02 Å, which is averaged out in the structure that is given. Before that averaging, 2/3 of Nb has 6 O (2 at 1.96 and 4 at 2.11 Å) and 1/3 has 6 O (2 at 1.97 and 4 at 2.07 Å); Pu has 6 O (4 at 2.23 and 2 at 2.25 Å).", "It isn't a half-metal: the minority spin has a gap of 3.49 eV, but the Fermi level lies 0.12 eV above it. r²SCAN puts the filled 5f levels of plutonium too high and the empty ones too low, which can close a gap, and then makes its magnetic order and spin polarisation unreliable."]}}